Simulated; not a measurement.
{"formula": "Fr2CuCrS4", "space_group": "Fddd", "property": "band gap", "method": {"name": "HSE06, without phonons or spin–orbit coupling", "program": "dft", "known_error": "In our tests on 44 magnetic insulators of 3d metals, HSE06 missed the measured gap, mostly an edge of absorption, by 0.7 eV on average, and was usually too wide."}, "notes": ["The least direct gap is taken within one spin.", "HSE06's band edges were sought on its k-mesh, at points where the ground state's bands lie at or near their edges, and where its own levels pointed to a narrower gap. So a place that symmetry doesn't fix is usually taken from those bands, and is only rough.", "HSE06 can open a false gap in a magnetic chalcogenide, pnictide or intermetallic compound of V, Cr, Fe, Co or Ni that is really a metal, or make a real gap far too wide: in one of our tests three times the measured one.", "HSE06 with spin–orbit coupling isn't set up here for magnets.", "Spin–orbit coupling, which is left out, may change this gap.", "Coordinates of k are in the reciprocal axes of the conventional cell.", "The remaining notes are on the crystal's structure and ground state.", "Nearly all the compounds of Fr from which the hull is built are copies of like elements' compounds, so a missing competing phase is likelier than usual.", "Without a U, r²SCAN+rVV10 can turn an insulating sulfide or selenide with moments into a metal, as r²SCAN did GaV₄S₈ in our tests, though most such metals had no gap in HSE06 either.", "r²SCAN+rVV10 can give a metal moments that are too large, or that the real one lacks, and can choose the wrong order."], "caution": "The crystal's structure or ground state is in some doubt; see the notes after the results.", "structure": {"origin_choice": 2, "cell": {"a": 5.439, "b": 14.12, "c": 24.299}, "sites": [["Fr", "16g", 0.125, 0.125, 0.301], ["Cu", "8a", 0.125, 0.125, 0.125], ["Cr", "8b", 0.125, 0.125, 0.625], ["S", "32h", 0.1065, 0.2868, 0.8251]], "relaxed_in": "r²SCAN+rVV10", "starting_structure": "a guess, made by putting other elements into another crystal's structure, with its cell estimated from like compounds, by learned potentials and a fit to DFT's volumes"}, "values": {"band_gap_eV": 0.85, "gap_type": "indirect", "valence_top_at": "near k = (0.52, 0, 0)", "conduction_bottom_at": "Γ", "least_direct_gap_eV": 1.17, "least_direct_gap_at": "Γ", "band_gap_with_spin_orbit_eV": null}, "ground_state": {"method": "r²SCAN+rVV10", "program": "dft", "energy_above_hull_meV_per_atom": 1, "band_gap_eV": 0.0, "band_gap_with_spin_orbit_eV": 0.0, "magnetic_order": "ferromagnetic"}, "notes_on_the_results": {"notes": ["Both edges belong to the majority spin.", "The structure was relaxed as a metal's, since r²SCAN+rVV10 leaves it no gap.", "The remaining notes are on the crystal's structure and ground state.", "The gap depends on the magnetic order: on the k-points of the final runs in r²SCAN+rVV10, an order with opposed spins at +5.9 meV per Cr has a gap of about 0.3 eV, where the given order has none."]}, "run_times": {"this_property": ["HSE06 single point with band energies, 2 runs (16 atoms, 12 k-points, bands at 8 k-points, spin-polarised): 77 to 84 s each on 32 vCPUs (Intel Xeon).", "PBEsol+U single point, 4 runs (16 atoms, 5 k-points, spin-polarised): 31 to 62 s each on 4 vCPUs (Intel Xeon), summing to 3.0 min.", "PBEsol+U search for the lowest filling of the orbitals (16 atoms, 5 k-points, spin-polarised, light settings): 3.6 min on 4 vCPUs (Intel Xeon).", "Together these used 1.9 vCPU-hours."]}}